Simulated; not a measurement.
{"formula": "BaMo4O8(PO4)2", "space_group": "I-42m", "property": "electronic permittivity and Born charges", "method": {"name": "HSE06 perturbation theory, with the ions held, on the structure from r²SCAN+U (U = 2.7 eV on Mo)", "program": "dft", "known_error": "In our tests of HSE06 on 19 crystals without moments, the electronic permittivity was typically 2% from the measured one, and at worst 35% too low."}, "notes": ["The indices and the reflectance, at normal incidence, hold well below the gap and above the vibrations, and the polarisability is by Clausius and Mossotti's relation. A single permittivity is a mean over directions, and the single index and the reflectance follow from the mean electronic permittivity. The principal indices are listed lowest first, and the birefringence is their spread.", "Tensors have x along a and y in the plane of a and b, and a Born tensor is that of the atom at its site's listed position, with a row for each direction of the field. An element's sites are numbered in the structure's order.", "The structure's stability wasn't tested in HSE06.", "The remaining notes are on the crystal's structure and ground state.", "In our tests on oxides, the gap in r²SCAN with a U missed measured ones by 0.5 eV on average, and was about as often too wide as too narrow.", "A U works against bonds between atoms of Mo or W, and favours moments in their place: in our tests with r²SCAN, it removed the pairs of MoO₂'s measured structure, and took the real La₂Mo₂O₇ from 9 to 67 meV per atom above the hull. This crystal has such bonds, so its energy above the hull is probably too high."], "values": {"electronic_permittivity": 3.52, "refractive_index": 1.88, "principal_refractive_indices": [1.818, 1.906, 1.906], "birefringence": 0.088, "reflectance_below_the_gap": 0.093, "electronic_polarisability_Å3_per_formula_unit": 34.3, "electronic_permittivity_tensor": [[3.63, 0, 0], [0, 3.63, 0], [0, 0, 3.31]], "born_charges_e": [{"site": "Ba", "mean": 3.09, "tensor": [[2.87, 0, 0], [0, 2.87, 0], [0, 0, 3.55]]}, {"site": "Mo", "mean": 3.55, "tensor": [[3.26, -0.07, -0.01], [-0.07, 3.26, -0.01], [-0.19, -0.19, 4.14]]}, {"site": "P", "mean": 4.26, "tensor": [[6.72, 0, 0], [0, 2.56, 0], [0, 0, 3.5]]}, {"site": "O1", "mean": -1.02, "tensor": [[-0.9, -0.36, 0.28], [-0.36, -0.9, 0.28], [0.27, 0.27, -1.25]]}, {"site": "O2", "mean": -1.35, "tensor": [[-0.61, -0.06, 0.51], [-0.06, -0.61, 0.51], [0.09, 0.09, -2.84]]}, {"site": "O3", "mean": -2.04, "tensor": [[-3.67, 0.74, 1.29], [-0.09, -1.11, -0.12], [0.61, -0.36, -1.34]]}]}, "structure": {"cell": {"a": 7.483, "c": 11.234}, "sites": [["Ba", "2a", 0, 0, 0], ["Mo", "8i", 0.122, 0.122, 0.3695], ["P", "4c", 0, 0.5, 0], ["O", "8i", 0.1286, 0.1286, 0.5862], ["O", "8i", 0.1414, 0.1414, 0.2205], ["O", "16j", 0.1144, 0.3748, 0.922]], "relaxed_in": "r²SCAN+U (U = 2.7 eV on Mo)", "starting_structure": "a measured one from the Crystallography Open Database"}, "ground_state": {"method": "r²SCAN+U", "program": "dft", "energy_above_hull_meV_per_atom": 41, "magnetic_order": "none"}, "run_times": {"this_property": ["HSE06 single point (23 atoms, 16 k-points): 28 s on 16 vCPUs (AMD EPYC).", "HSE06 DFPT permittivity and Born charges with their ground state (23 atoms, 16 k-points): 6.2 min on 16 vCPUs (AMD EPYC).", "Together these used 1.8 vCPU-hours."]}}